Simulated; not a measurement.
{"formula": "CsCN7", "space_group": "P2_12_12_1", "property": "band gap under pressure", "method": {"name": "r²SCAN, from cells of slightly less and more volume with the shape and atoms relaxed, at 0 K", "program": "dft", "known_error": "In our tests of r²SCAN on nine mostly stiff crystals without moments, the gap's dE/d ln V was on average 1.0 eV from the measured one and its dE/dP 7 meV per GPa, though a soft crystal's error per GPa can be many times that."}, "notes": ["The remaining notes are on the crystal's structure and ground state.", "The gap in r²SCAN is typically 20 to 30% too narrow, by our tests."], "caution": "Some of these results are doubtful; see the notes after them.", "values": {"gap_slope_with_pressure_meV_per_GPa": -97.5, "gap_slope_with_log_volume_eV": 1.06, "least_direct_gap_slope_with_log_volume_eV": 0.68, "hydrostatic_bulk_modulus_GPa": 10.8}, "structure": {"cell": {"a": 4.32, "b": 7.229, "c": 18.715}, "sites": [["Cs", "4a", 0.0808, 0.1415, 0.1723], ["C", "4a", 0.1746, 0.8425, 0.887], ["N", "4a", 0.0409, 0.0413, 0.4761], ["N", "4a", 0.0439, 0.4273, 0.9874], ["N", "4a", 0.0462, 0.0018, 0.8663], ["N", "4a", 0.0767, 0.6974, 0.8495], ["N", "4a", 0.1087, 0.1801, 0.4416], ["N", "4a", 0.1259, 0.2712, 0.6968], ["N", "4a", 0.1442, 0.4505, 0.6868]], "relaxed_in": "r²SCAN", "starting_structure": "a measured one from the Crystallography Open Database"}, "ground_state": {"method": "r²SCAN", "program": "dft", "energy_above_hull_meV_per_atom": 363, "band_gap_eV": 3.65, "magnetic_order": "none"}, "notes_on_the_results": {"notes": ["With 2% less and more volume (steps of 0.02 in ln V), and the shape and atoms relaxed, the pressure changes by +0.24 and −0.20 GPa, which is a bulk modulus of 10.8 GPa. Each 1% of volume changes a by 0.27%, b by 0.11% and c by 0.62%.", "The r²SCAN gap changes by −20 meV when squeezed and by +22 meV when stretched, so dE/d ln V is 1.06 eV and dE/dP is −97.5 meV per GPa.", "The least direct gap changes by −13 meV when squeezed and by +14 meV when stretched, so its dE/d ln V is 0.68 eV and its dE/dP is −62.4 meV per GPa.", "A slope of under 1 eV in the volume is within the method's error, so even its sign is unsure."]}, "run_times": {"this_property": ["r²SCAN relaxation in a fixed cell, 6 runs (36 atoms, 80 k-points): from 23 s (1 step) to 89 s (10 steps) on 16 vCPUs, summing to 6.1 min.", "r²SCAN single point with band energies, 3 runs (36 atoms, 16 k-points, bands at 38 k-points): 18 to 20 s each on 16 vCPUs (AMD EPYC), summing to 58 s.", "Together these used 1.9 vCPU-hours."]}}